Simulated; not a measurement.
{"material": "amorphous SiO₂/largely crystalline HfO₂ with an oxide layer of 75% Y and 25% Li", "family": "dipole layers between amorphous silica and largely crystalline hafnia", "design": {"dopant": "Li", "codopant": "Y", "share": 75}, "added_cations_1e14_per_cm2": {"Li": 1.81, "Y": 5.44}, "method": "Learned potentials made this structure. NEP89 quenched the two films, and PET-MAD relaxed them, and then, with every mass set to 25 u, melted the middle of the stack at 5000 K, held it at 3200 K for 4.5 ps, cooled it to 1400 K in 9 ps and then to 100 K, and relaxed it. r²SCAN at 500 eV (PAW, Γ point, dipole correction) then relaxed it for up to 12 steps, towards 0.12 eV/Å. Atoms tagged 0 stayed where the potentials put them, and those tagged 2 moved as one body. The undoped stacks' and crystalline oxides' values were calculated beforehand in the DFT code, with the same PAW files. A threshold shift is the vacuum step of a blank, which is the same stack with a layer of HfO₂, less this stack's.", "check_against_measurements": "This method missed its check: for six elements, differences between mean shifts were 0.32 V off, where 0.25 was allowed and predicting no change gives 0.44. That supports a large change's direction, and not its size. The other quantities are unchecked. No measured shift was compared for Li. Measured with Y alone, in other stacks: −0.14 V for 0.1 nm of its oxide, and −0.22 V for 0.7 nm (Zheng et al., IEEE Transactions on Electron Devices, 2022).", "limits": "There is no silicon channel, gate metal or fixed charge, and the layer was put at the interface by hand. The potentials have no explicit long-range electrostatics. PET-MAD's energies favour large dipoles more than r²SCAN's do, so it probably exaggerates differences between layers. The slab's free faces can set its gap. The melt's height is fixed by an assumed volume for each oxide, which the added thickness mostly repeats.", "note": "This is one small glass. Its step scatters from glass to glass by 0.6 to 1.2 V, depending on the layer, so only the mean of many is a prediction. A state's shares are as the DFT code divides it among the atoms, and another division would give other shares.", "zero_of_the_shifts": "The blank only adds HfO₂ to HfO₂, which should shift nothing, yet its vacuum step lies 0.26 ± 0.05 V from that of the stack with no layer, for an unknown cause. So the zero of these shifts is unsure by about that much, and those from the blank were mostly more negative than the measured ones.", "threshold_shift_of_all_cells_V": {"mean": -0.529, "standard_error": 0.073, "cells": 128, "mean_from_the_stack_with_no_layer": -0.265}, "r2SCAN": {"vacuum_step_hafnia_less_silica_eV": -1.447, "slab_gap_eV": 3.25, "highest_filled_state_shares": {"O": 0.92, "Si": 0.05, "Hf": 0.0, "Y": 0.0, "Li": 0.03}, "lowest_empty_state_shares": {"O": 0.48, "Si": 0.01, "Hf": 0.46, "Y": 0.05, "Li": 0.0}, "threshold_shift_V": 0.449, "largest_force_left_eV_per_angstrom": 0.119, "dopants": {"Li": {"effective_coordination_number": 2.56, "oxygen_bond_angstrom": 1.978, "share_of_its_oxygens_on_Si": 1.0, "share_of_its_oxygens_on_Hf": 0.17}, "Y": {"effective_coordination_number": 5.76, "oxygen_bond_angstrom": 2.274, "share_of_its_oxygens_on_Si": 0.47, "share_of_its_oxygens_on_Hf": 0.69}}, "Si_O_Si_bridges": 40, "oxygens_on_one_Si": 16, "O_O_bonds": 0}, "structure_from_the_learned_potentials": {"cell_angstrom": [10.5, 10.5, 29.0], "elements": "O O Si Si Si Si O Si O O O Si O O O O O O O O Si Si Si Si O O O O O O O Si O O O O O O Si O Si O O O Si Si Si Si O O Si Si Si O O O Si O O O O O O Si Si Si O O O O O O Hf O O O Hf O Hf O O Hf Hf O Hf O O O O Hf O Hf Hf O O O O O O O O O O O O O O O O Hf O O Hf Hf O Hf O O O O Hf Hf Hf O Hf Hf Hf Hf O O O O O O Hf O O O O Hf Hf O O Hf O Y O Y O O O Y O O Y O Y O Y O Li Li", "tags": "010000111110011101010010010000100010011011011011111011111011000100110000112111222221222122211122112221212111111212222112121212211211222112112121111111111111111111", "positions_angstrom": [[1.488, 1.186, 7.049], [3.756, 1.132, 10.412], [5.208, 3.607, 6.394], [2.001, 6.512, 8.614], [0.108, 1.765, 7.744], [2.524, 10.424, 6.824], [1.701, 5.398, 12.171], [8.265, 1.039, 11.462], [2.737, 2.703, 12.384], [7.503, 8.433, 10.7], [8.768, 2.444, 10.883], [10.142, 4.735, 8.044], [2.964, 9.984, 8.342], [7.8, 1.13, 13.004], [5.204, 9.379, 9.784], [8.426, 3.002, 14.621], [0.076, 7.246, 5.25], [7.57, 8.734, 16.144], [6.92, 10.474, 6.262], [7.229, 8.717, 13.433], [5.449, 0.636, 6.596], [6.545, 5.991, 6.535], [5.008, 5.904, 11.841], [3.738, 6.014, 6.258], [5.057, 3.62, 8.01], [6.76, 3.798, 9.844], [7.717, 6.801, 5.779], [5.443, 2.107, 5.917], [2.614, 6.814, 5.426], [1.752, 9.341, 5.892], [2.256, 7.041, 10.08], [5.653, 4.68, 9.073], [9.348, 0.839, 7.235], [1.266, 7.563, 7.618], [0.639, 3.21, 15.172], [9.539, 5.99, 7.223], [3.376, 6.123, 7.843], [3.856, 7.043, 12.123], [7.905, 1.388, 14.596], [9.103, 8.836, 6.365], [7.608, 7.774, 12.174], [0.299, 1.598, 9.343], [10.342, 3.314, 7.264], [0.438, 9.368, 9.566], [8.216, 3.923, 10.544], [9.23, 7.217, 6.179], [2.917, 1.153, 11.884], [6.7, 8.129, 14.889], [4.799, 5.364, 10.308], [9.233, 4.533, 9.399], [0.364, 0.225, 10.325], [4.172, 0.146, 9.221], [2.281, 6.833, 11.657], [9.15, 7.314, 12.274], [9.712, 5.25, 14.27], [1.531, 8.013, 12.47], [9.694, 3.909, 15.185], [7.96, 9.428, 8.459], [1.446, 0.656, 11.447], [7.062, 0.508, 10.52], [6.523, 4.466, 5.968], [3.907, 4.44, 5.83], [3.986, 0.092, 6.076], [6.844, 9.595, 9.748], [1.427, 7.761, 6.002], [8.323, 10.082, 7.033], [6.438, 6.596, 12.182], [2.468, 8.831, 16.063], [5.176, 6.732, 6.068], [1.083, 5.178, 8.654], [6.45, 5.825, 8.186], [5.37, 0.556, 8.215], [7.569, 1.558, 19.657], [2.325, 8.177, 18.619], [7.48, 4.321, 21.928], [4.219, 6.207, 17.618], [2.382, 6.703, 16.643], [8.057, 4.61, 11.972], [7.481, 8.102, 23.307], [0.485, 6.855, 21.725], [3.98, 4.327, 21.937], [5.731, 5.437, 22.211], [3.979, 8.105, 23.312], [6.4, 1.337, 15.2], [5.731, 0.193, 22.219], [0.481, 4.326, 21.937], [9.23, 1.556, 23.7], [8.952, 8.172, 18.426], [2.23, 1.561, 23.707], [3.98, 2.857, 23.331], [5.731, 1.558, 23.697], [1.779, 3.056, 16.936], [0.152, 6.946, 13.619], [2.572, 4.684, 16.35], [2.231, 9.253, 23.744], [2.23, 4.005, 23.75], [2.135, 6.512, 14.628], [4.692, 2.979, 18.311], [9.227, 4.001, 23.749], [0.483, 9.58, 21.927], [3.973, 1.608, 21.744], [9.237, 0.322, 20.055], [2.229, 6.81, 23.69], [7.197, 3.334, 18.66], [7.479, 1.603, 21.742], [2.166, 2.574, 18.906], [5.704, 3.906, 16.08], [5.944, 8.325, 19.473], [9.248, 5.702, 19.97], [7.419, 7.166, 19.575], [9.272, 2.827, 20.054], [3.968, 6.856, 21.726], [0.351, 1.578, 19.536], [0.482, 8.103, 23.312], [5.733, 9.249, 23.739], [2.231, 0.199, 22.225], [7.481, 9.576, 21.921], [2.218, 0.307, 19.995], [5.715, 0.824, 20.107], [3.979, 9.58, 21.927], [2.273, 9.893, 17.707], [0.48, 2.856, 23.331], [3.872, 1.566, 19.578], [9.232, 6.806, 23.679], [8.975, 4.197, 18.607], [9.23, 5.437, 22.211], [2.23, 5.443, 22.216], [8.848, 9.986, 17.15], [7.429, 5.882, 17.966], [5.734, 4.003, 23.75], [7.538, 0.632, 17.897], [10.447, 2.874, 17.907], [5.729, 6.809, 23.677], [0.482, 1.608, 21.744], [7.48, 2.854, 23.328], [2.226, 5.847, 20.12], [3.94, 0.524, 17.783], [9.229, 9.246, 23.737], [0.587, 6.372, 17.421], [5.027, 2.035, 16.452], [9.232, 0.193, 22.22], [0.406, 0.152, 17.812], [7.479, 6.85, 21.723], [5.66, 4.785, 17.954], [4.849, 4.791, 13.025], [2.759, 4.235, 13.983], [7.214, 6.554, 14.954], [7.008, 4.73, 13.825], [3.21, 2.215, 15.714], [5.12, 8.286, 14.929], [9.109, 4.527, 16.565], [4.083, 7.183, 19.609], [5.77, 5.626, 19.967], [9.51, 0.042, 11.293], [3.296, 8.758, 13.943], [3.52, 0.134, 12.965], [0.568, 7.051, 19.533], [8.968, 0.548, 15.448], [8.958, 6.801, 16.471], [10.143, 7.995, 15.096], [9.586, 8.5, 10.416], [1.568, 3.692, 11.179]]}, "structure_after_r2SCAN": {"cell_angstrom": [10.5, 10.5, 29.0], "elements": "O O Si Si Si Si O Si O O O Si O O O O O O O O Si Si Si Si O O O O O O O Si O O O O O O Si O Si O O O Si Si Si Si O O Si Si Si O O O Si O O O O O O Si Si Si O O O O O O Hf O O O Hf O Hf O O Hf Hf O Hf O O O O Hf O Hf Hf O O O O O O O O O O O O O O O O Hf O O Hf Hf O Hf O O O O Hf Hf Hf O Hf Hf Hf Hf O O O O O O Hf O O O O Hf Hf O O Hf O Y O Y O O O Y O O Y O Y O Y O Li Li", "tags": "010000111110011101010010010000100010011011011011111011111011000100110000112111222221222122211122112221212111111212222112121212211211222112112121111111111111111111", "positions_angstrom": [[1.488, 1.186, 7.049], [3.752, 1.19, 10.348], [5.208, 3.607, 6.394], [2.001, 6.512, 8.614], [0.108, 1.765, 7.744], [2.524, 10.424, 6.824], [1.75, 5.511, 12.051], [8.282, 1.035, 11.331], [2.679, 2.8, 12.206], [7.478, 8.416, 10.616], [8.78, 2.432, 10.749], [10.142, 4.735, 8.044], [2.964, 9.984, 8.342], [7.804, 1.126, 12.856], [5.17, 9.38, 9.798], [8.605, 3.024, 14.379], [0.076, 7.246, 5.25], [7.674, 8.738, 15.978], [6.92, 10.474, 6.262], [7.288, 8.714, 13.306], [5.449, 0.636, 6.596], [6.545, 5.991, 6.535], [5.054, 5.933, 11.773], [3.738, 6.014, 6.258], [5.057, 3.62, 8.01], [6.756, 3.827, 9.872], [7.717, 6.801, 5.779], [5.443, 2.107, 5.917], [2.614, 6.814, 5.426], [1.752, 9.341, 5.892], [2.325, 7.133, 10.016], [5.653, 4.68, 9.073], [9.348, 0.839, 7.235], [1.266, 7.563, 7.618], [0.787, 3.283, 14.945], [9.539, 5.99, 7.223], [3.376, 6.123, 7.843], [3.948, 7.116, 12.048], [8.06, 1.428, 14.411], [9.103, 8.836, 6.365], [7.665, 7.752, 12.068], [0.34, 1.611, 9.335], [10.342, 3.314, 7.264], [0.484, 9.384, 9.484], [8.236, 3.927, 10.524], [9.23, 7.217, 6.179], [2.913, 1.237, 11.803], [6.771, 8.127, 14.761], [4.769, 5.38, 10.265], [9.227, 4.566, 9.385], [0.406, 0.217, 10.278], [4.172, 0.146, 9.221], [2.374, 6.933, 11.581], [9.226, 7.354, 12.12], [9.9, 5.369, 14.142], [1.64, 8.143, 12.359], [9.832, 3.964, 14.951], [7.96, 9.428, 8.459], [1.472, 0.608, 11.428], [7.047, 0.515, 10.437], [6.523, 4.466, 5.968], [3.907, 4.44, 5.83], [3.986, 0.092, 6.076], [6.812, 9.594, 9.707], [1.427, 7.761, 6.002], [8.323, 10.082, 7.033], [6.514, 6.557, 12.08], [2.583, 8.926, 15.833], [5.176, 6.732, 6.068], [1.083, 5.178, 8.654], [6.45, 5.825, 8.186], [5.37, 0.556, 8.215], [7.741, 1.584, 19.365], [2.481, 8.216, 18.324], [7.66, 4.398, 21.642], [4.394, 6.268, 17.362], [2.529, 6.774, 16.431], [8.147, 4.583, 11.966], [7.661, 8.179, 23.021], [0.665, 6.932, 21.439], [4.16, 4.404, 21.651], [5.911, 5.514, 21.925], [4.158, 8.182, 23.026], [6.58, 1.417, 15.07], [5.911, 0.27, 21.933], [0.66, 4.403, 21.651], [9.41, 1.633, 23.414], [9.151, 8.185, 18.184], [2.409, 1.638, 23.421], [4.16, 2.934, 23.045], [5.91, 1.635, 23.411], [1.926, 3.115, 16.708], [0.244, 7.09, 13.47], [2.713, 4.751, 16.16], [2.41, 9.33, 23.458], [2.41, 4.082, 23.464], [2.224, 6.597, 14.45], [4.838, 3.058, 18.075], [9.407, 4.078, 23.463], [0.663, 9.657, 21.641], [4.153, 1.685, 21.458], [9.425, 0.368, 19.792], [2.409, 6.888, 23.404], [7.349, 3.356, 18.394], [7.659, 1.68, 21.456], [2.331, 2.616, 18.659], [5.84, 3.977, 15.833], [6.126, 8.386, 19.198], [9.411, 5.756, 19.72], [7.592, 7.224, 19.311], [9.431, 2.87, 19.796], [4.148, 6.933, 21.44], [0.509, 1.634, 19.268], [0.662, 8.18, 23.026], [5.912, 9.326, 23.453], [2.41, 0.276, 21.939], [7.66, 9.653, 21.635], [2.407, 0.346, 19.71], [5.888, 0.872, 19.82], [4.159, 9.657, 21.641], [2.434, 9.969, 17.473], [0.66, 2.933, 23.046], [4.05, 1.619, 19.312], [9.412, 6.883, 23.393], [9.122, 4.235, 18.371], [9.41, 5.514, 21.925], [2.41, 5.52, 21.93], [9.05, 9.974, 16.865], [7.59, 5.916, 17.728], [5.913, 4.08, 23.464], [7.78, 0.644, 17.632], [10.604, 2.931, 17.666], [5.908, 6.886, 23.392], [0.662, 1.685, 21.458], [7.66, 2.931, 23.042], [2.41, 5.915, 19.838], [4.124, 0.588, 17.513], [9.409, 9.323, 23.451], [0.726, 6.382, 17.171], [5.147, 2.102, 16.231], [9.412, 0.27, 21.934], [0.57, 0.205, 17.553], [7.659, 6.927, 21.437], [5.816, 4.852, 17.716], [4.87, 4.816, 12.938], [2.785, 4.306, 13.819], [7.286, 6.557, 14.806], [6.994, 4.7, 13.78], [3.345, 2.299, 15.468], [5.194, 8.302, 14.81], [9.199, 4.518, 16.332], [4.256, 7.267, 19.334], [5.934, 5.699, 19.708], [9.513, 0.023, 11.175], [3.421, 8.878, 13.771], [3.616, 0.301, 12.903], [0.72, 7.108, 19.256], [9.149, 0.551, 15.18], [9.095, 6.795, 16.238], [10.233, 8.132, 14.956], [9.545, 8.558, 10.236], [1.58, 3.828, 11.002]]}, "run_times": ["melt and quench of 2 cells with the learned potential PET-MAD, 64 runs (162 atoms): 1,920 to 5,790 s each on 4 vCPUs (AMD EPYC, Intel Xeon).", "r²SCAN relaxation, 128 runs (162 atoms): 92 to 1,271 s each on 16 vCPUs (AMD EPYC, Intel Xeon).", "HSE06 single point, 4 runs (162 atoms): 438 to 804 s each on 16 vCPUs (AMD EPYC, Intel Xeon)."]}